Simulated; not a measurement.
{"formula": "Zr6FeCo", "space_group": "Amm2", "property": "altermagnetism and spin splitting", "method": {"name": "r²SCAN", "program": "dft", "known_error": "Its classing of a given order agreed with a second analysis for all 137 antiferromagnets in our tests, so it is as sure as the calculated order and structure."}, "notes": ["The remaining notes are on the crystal's structure and ground state.", "r²SCAN puts the magnetic metals Cr, Fe and Co too low in energy beside many of their compounds, so one that has been made can seem unstable, most of all where that element is among its competing phases.", "r²SCAN can give a metal moments that are too large, or that the real one lacks, and can choose the wrong order."], "values": {"is_altermagnet": false, "largest_spin_moment_within_a_sphere_μB": 1.71}, "structure": {"cell": {"a": 9.039, "b": 3.253, "c": 10.896}, "sites": [["Zr", "2a", 0, 0, 0], ["Zr", "2b", 0.5, 0, 0.156], ["Zr", "4c", 0.1939, 0, 0.7118], ["Zr", "4c", 0.3065, 0, 0.4412], ["Fe", "2a", 0, 0, 0.3081], ["Co", "2b", 0.5, 0, 0.8473]], "relaxed_in": "r²SCAN", "starting_structure": "a calculated one from the Open Quantum Materials Database"}, "ground_state": {"method": "r²SCAN", "program": "dft", "energy_above_hull_meV_per_atom": 52, "magnetic_order": "antiferromagnetic"}, "notes_on_the_results": {"notes": ["In the calculated order, spins are parallel out to 4.82 Å, and opposed in all of the Co–Co pairs at 5.69 Å and in all of the Fe–Fe pairs at 5.69 Å. The real crystal's pattern can be another.", "It isn't an altermagnet, since a translation takes one spin's atoms to the other's, which makes the two spins' bands the same at every k-point. None of the orders that were searched is one."]}}